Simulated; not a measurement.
{"material": "amorphous Ge₁₅Te₄₅Se₄₀", "nominal_atomic_percent": {"Ge": 15.0, "Se": 40.0, "Te": 45.0}, "how_its_cells_were_made": "A learned potential (a NEP) cooled 6 melts of about 100 atoms (starting temperature 1200 K) at 0.7 K/ps, under 0.3 GPa, and another, PET-MAD, annealed them. VASP, in r²SCAN+rVV10 without spin, then relaxed each glass's atoms and volume at 0 K. The melts were cooled under a load, which was chosen to bring six trial glasses near their measured densities. So fast a quench leaves more disorder than a real glass has, and the composition may really crystallise or unmix.", "cell": "Number 3 of 6. One cell's values scatter about the glass's.", "atoms_in_the_cell": {"Ge": 15, "Se": 40, "Te": 45}, "structure": {"method": "A learned potential's quench, last relaxed in r²SCAN+rVV10 by our DFT code.", "cubic_cell_side_angstrom": 14.926, "positions_angstrom": {"Ge": [[4.67, 1.94, 14.52], [14.47, 6.74, 2.81], [2.04, 8.79, 1.62], [1.11, 8.42, 11.27], [2.56, 0.84, 7.18], [0.65, 2.77, 9.69], [7.65, 9.12, 9.38], [6.39, 14.48, 1.71], [5.33, 7.09, 1.75], [13.17, 5.01, 7.94], [2.81, 6.39, 4.19], [12.75, 8.01, 10.44], [11.94, 9.26, 3.04], [5.26, 3.63, 11.95], [2.39, 5.61, 10.84]], "Se": [[13.65, 8.99, 8.47], [11.98, 2.95, 7.36], [12.45, 5.6, 10.1], [14.08, 8.82, 3.93], [13.07, 6.54, 6.19], [5.29, 1.25, 12.32], [0.77, 10.76, 11.19], [8.33, 10.97, 8.09], [0.93, 3.97, 11.73], [0.74, 6.98, 0.78], [7.73, 9.88, 11.66], [4.26, 4.26, 14.01], [10.37, 7.62, 3.84], [0.49, 4.09, 7.71], [6.36, 1.93, 1.24], [1.9, 12.03, 6.95], [2.39, 1.18, 9.53], [2.52, 8.74, 3.98], [12.02, 9.05, 0.68], [5.02, 14.16, 3.62], [3.74, 6.15, 6.3], [4.17, 8.82, 0.59], [11.68, 5.16, 13.59], [3.54, 2.83, 6.32], [7.61, 3.9, 11.81], [3.91, 5.3, 2.36], [13.58, 1.64, 10.23], [13.07, 0.66, 13.08], [11.39, 11.44, 3.91], [5.95, 13.17, 14.72], [2.7, 7.22, 12.62], [14.04, 7.96, 12.43], [8.24, 14.11, 6.52], [2.9, 0.58, 0.36], [6.7, 7.79, 3.52], [0.73, 5.23, 4.2], [8.96, 7.93, 0.56], [10.76, 9.18, 11.16], [5.46, 8.25, 8.95], [4.4, 4.67, 10.01]], "Te": [[11.88, 11.38, 12.17], [8.84, 13.84, 2.38], [4.4, 11.7, 3.51], [2.13, 14.91, 12.84], [0.25, 0.4, 6.04], [12.26, 5.44, 2.13], [4.01, 13.62, 7.16], [7.12, 6.11, 0.09], [1.03, 11.08, 0.9], [13.39, 3.85, 0.19], [1.7, 12.1, 3.36], [11.6, 11.62, 0.04], [7.94, 6.44, 11.95], [9.42, 3.19, 7.93], [11.22, 14.36, 7.93], [9.94, 0.34, 10.22], [6.51, 0.51, 8.06], [6.86, 4.4, 4.45], [4.24, 11.48, 12.53], [8.73, 12.99, 11.08], [5.84, 2.0, 5.21], [14.35, 1.21, 2.08], [5.37, 9.02, 12.23], [3.72, 10.21, 7.71], [14.74, 13.61, 13.31], [10.99, 3.11, 12.27], [8.27, 9.85, 5.81], [7.85, 9.94, 1.63], [9.46, 1.67, 14.01], [8.41, 12.11, 14.73], [13.74, 14.19, 9.17], [9.26, 7.07, 9.41], [6.17, 13.45, 9.95], [12.21, 3.87, 4.72], [8.8, 0.78, 4.62], [12.32, 11.3, 8.25], [1.39, 7.19, 9.03], [10.74, 8.17, 6.3], [2.84, 11.77, 10.08], [11.47, 14.87, 0.08], [8.03, 5.27, 6.81], [1.43, 1.75, 3.89], [13.21, 11.93, 5.71], [12.03, 1.27, 3.67], [5.75, 8.01, 6.22]]}}, "density": {"method": "The volume that VASP's r²SCAN+rVV10 gave after the learned potential's quench.", "known_error": "It was about 4% under the measured density in 32 chalcogenide glasses and films.", "g_per_cm3": 4.99}, "thermal_conductivity": {"method": "Calculated by the harmonic theory of Allen and Feldman, in r²SCAN+rVV10 without spin, by our plane-wave PAW DFT code. That relaxed the cell's atoms again at its volume, to 0.003 eV/Å, and found its force constants by perturbation theory, at 300 eV and Γ. They were interpolated to 4×4×4 wavevectors, with the long-ranged forces of the Born charges. A mode's diffusivity sums its couplings to the others by the heat flux, and we gave that sum's delta function a Gaussian's standard deviation of 0.31 meV, which is four spacings of the lower half of the modes. The modes have Bose–Einstein statistics, and the structure is frozen at every temperature. Anharmonicity, the long free paths of sound waves, any electrons' heat and a film's interfaces are left out.", "known_error": "It usually reads low, and it failed its check on changes. For about 35 chalcogenide glasses and films at room temperature, it gave a median of about 0.75 of the measured value, and 0.6 to 1.15 for eight in ten. Most bulk selenides read about 0.7, as did Ge₂Sb₂Te₅, the best-measured film, while one laboratory's films and two Te-rich glasses mostly read high. It followed the changes among bulk Ge–Ga–Se glasses, but among like tellurides it did worse than assuming none. Other temperatures are unchecked, and many such glasses soften or crystallise below 600 K.", "at_300_k_w_per_m_k": 0.132, "along_x_y_and_z_at_300_k_w_per_m_k": [0.146, 0.125, 0.125], "by_temperature_w_per_m_k": {"100 K": 0.124, "150 K": 0.129, "200 K": 0.131, "250 K": 0.132, "300 K": 0.132, "400 K": 0.133, "500 K": 0.133, "600 K": 0.133}}, "dielectric_response": {"method": "Perturbation theory in r²SCAN+rVV10 by our DFT code, on one shifted k-point, with the ions' part from the harmonic modes at Γ. One soft mode can dominate that part in a cell.", "known_error": "These weren't checked against measurements, and defect levels in a quenched cell's gap can inflate them. In 99 chalcogenide cells the electronic constant was a median 6% above that of a method in VASP, and the static one 9%. In this cell, the program warned that the k-points may be too few for this response.", "electronic_dielectric_constant": 11.7, "static_dielectric_constant": 20.5, "mean_born_charges_e": {"Ge": 2.62, "Se": -1.48, "Te": 0.44}}, "run_times": ["r²SCAN+rVV10 relaxation, perturbation theory with a field and Allen–Feldman sums in our DFT code (100 atoms): 3,003 s on 16 vCPUs (AMD EPYC)."]}